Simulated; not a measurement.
{"formula": "RbInTe2", "space_group": "I4/mcm", "property": "lattice thermal conductivity", "of": {"temperature_K": 600}, "method": {"name": "the phonons' Boltzmann equation with three-phonon, four-phonon and isotope scattering, and wave-like tunnelling between branches, on forces from r²SCAN+rVV10", "program": "The DFT code, phono3py 4.13 and FourPhonon 1.3, with our own scripts for the force constants", "known_error": "In our tests near 300 K, some in PBEsol, crystals that were too anharmonic for this method or had imaginary modes came out at 0.3 to 4 times the measured value."}, "notes": ["The crystal is taken as perfectly ordered, and any mixing of its elements on one kind of site, as in a solid solution, would usually lower the conductivity, and greatly if their masses differ widely.", "Wavevectors q are in the reciprocal axes of the conventional cell.", "The values leave out spin–orbit coupling.", "The remaining notes are on the crystal's structure and ground state.", "The gap in r²SCAN+rVV10 is typically 20 to 30% too narrow, by our tests.", "With spin–orbit coupling a gap in r²SCAN+rVV10 is usually too narrow, so it needn't be nearer the real one than the gap without."], "caution": "Some of these results are doubtful; see the notes after them.", "structure": {"cell": {"a": 8.817, "c": 7.39}, "sites": [["Rb", "4a", 0, 0, 0.25], ["In", "4b", 0, 0.5, 0.25], ["Te", "8h", 0.1717, 0.6717, 0]], "relaxed_in": "r²SCAN+rVV10", "starting_structure": "a calculated one from the Materials Project"}, "values": {"conductivity_W_per_m_K": null}, "ground_state": {"method": "r²SCAN+rVV10", "program": "dft", "energy_above_hull_meV_per_atom": 0, "magnetic_order": "none"}, "notes_on_the_results": {"notes": ["The conductivity isn't settled, since in displacements as large as thermal motion's at 600 K the cubic forces are 32.7% of the harmonic ones, and we trust force constants of the lattice at rest only up to 30%. Its phonons' widths are on average 5.0% of their frequencies. The fitted force constants give no imaginary phonon.", "The solution itself came to 0.71 W/(m K), as a mean over directions. That and the figures below may be far off, and count as no values. In our tests, crystals that were too anharmonic mostly came out at 0.4 to 0.9 times their measured conductivities, but CuI at 4 times. The force constants were fitted to the forces in 90 randomly displaced supercells, with Born charges found by perturbation theory with r²SCAN.", "By direction, the solution came to 0.51 W/(m K) in the plane of a and b, and 1.12 along c.", "The heat capacity is 1.15 MJ/(m³ K). In displacements as large as classical thermal motion's, the cubic forces are 33% of the harmonic ones. The strongest bonds set that figure, which says little of a loosely held atom. Over all the modes, most of which carry little heat, the phonons' widths are on average 5.0% of their frequencies, and would be 3.3% without four-phonon scattering. Four-phonon collisions make 20% of the scattering of those that carry the heat.", "Half of the heat is carried by phonons below 33 cm⁻¹, and nine tenths below 80, in a spectrum that reaches 190. Half is carried by free paths of over 7.6 nm, in modes that hold 2.0% of the heat capacity. Half is carried by phonons that are faster than 1.4 km/s, and half by those that live longer than 6.0 ps. These medians follow whichever modes still carry the heat, so more scattering can raise them. Those figures are of the mean over directions. In the worst one, half of the heat is carried by modes that hold 0.82% of the heat capacity, and the carriers' velocities have a median component that way of 0.93 km/s, and their lifetimes a median of 6.8 ps. In the best, those are 1.8%, 1.1 km/s and 5.4 ps.", "By frequency, in steps of 20 cm⁻¹ from zero, the shares of the heat are 30, 35, 15, 9, 4, 0, 0 and 2%, with 3% above 160. By branch, counted from the lowest at each wavevector, the first 6 carry 19, 24, 28, 3, 2 and 3%, and the other 18 together 21%.", "These are the 8 modes with the largest shares of the heat on this mesh of 1,458 wavevectors, each with its number of equivalent wavevectors, its frequency, speed and lifetime, and their joint share: branch 3 at q = (0, 0, 1/9), ×2, 16 cm⁻¹, 3.2 km/s, 54 ps, 3.9%; branch 3 at q = (1/9, 0, 0), ×4, 11 cm⁻¹, 2.5 km/s, 41 ps, 2.8%; branch 3 at q = (1/9, 0, 1/9), ×8, 19 cm⁻¹, 2.9 km/s, 16 ps, 2.8%; branch 2 at q = (1/9, 0, 1/9), ×8, 12 cm⁻¹, 1.8 km/s, 39 ps, 2.5%; branch 2 at q = (1/9, 1/9, 1/9), ×8, 14 cm⁻¹, 1.7 km/s, 41 ps, 2.1%; branch 3 at q = (1/9, 0, 2/9), ×8, 33 cm⁻¹, 2.9 km/s, 12 ps, 1.6%; branch 2 at q = (2/9, 1/9, 1/9), ×16, 18 cm⁻¹, 1.6 km/s, 18 ps, 1.5%; branch 1 at q = (1/9, 0, 0), ×4, 6 cm⁻¹, 1.4 km/s, 60 ps, 1.3%. The modes nearest Γ also stand for the longer waves that the mesh misses, so their shares, and those of the lowest frequencies, depend on the mesh. The four-phonon rates are sampled at random, so the lifetime and share of a mode that is scattered mostly that way can be far off.", "It would be 27% higher without four-phonon scattering, the same with one isotope of each element, and the same by relaxation times, which treat every collision as resisting the flow. Tunnelling between modes gives 12% of it, or 0.09 W/(m K), which is left out of the shares of the heat above. Our own correction for the longest sound waves, which phono3py's mesh samples poorly, gives 8% of the conductivity. In grains of 100 nm, whose walls scatter every phonon, it is 0.60 W/(m K), or 85% as much. That includes 0.09 W/(m K) of tunnelling, which was calculated again with the walls' scattering added to the modes' widths. Of the heat in those grains, tunnelling aside, half is carried below 35 cm⁻¹ and nine tenths below 84, and the lowest three branches carry 65%. With tunnelling, the conductivity within such a grain is 0.43 W/(m K) along a, 0.43 along b and 0.96 along c. Tunnelling isn't calculated again for the mean values without four-phonon scattering and with one isotope of each element, but is held at 0.09 W/(m K).", "By the fitted force constants, the lowest optical mode at Γ is 49 cm⁻¹, with 42% of its kinetic energy on Te, 34% on In and 24% on Rb; and the lowest mode of the waves that double the cell, at q = (1/2, 1/2, 0), is 30 cm⁻¹, moving the atoms mostly along c, with 62% of its kinetic energy on Te and 32% on In. Under 40 cm⁻¹ the fit can be off by tens of cm⁻¹, and can hide a weak instability. A mode can be low because its atoms are heavy, so these shares needn't show which atom is held most loosely.", "At 600 K its phonons are strongly damped. Heat then also shifts their frequencies, which is left out, and can change the value by a third or more.", "A separate calculation of its harmonic spectrum, by frozen waves, found no imaginary mode at its own wavevectors."]}, "run_times": {"this_property": ["Drawing of randomly displaced supercells: 1 s on 4 vCPUs (AMD EPYC).", "r²SCAN+rVV10 single point, 94 runs: from 9 s (24 atoms, 9 k-points) to 24 s (40 atoms, 6 k-points) on 16 vCPUs (AMD EPYC), summing to 22 min.", "r²SCAN DFPT permittivity and Born charges with their ground state (8 atoms, 45 k-points, further k-points of its own for the field's response): 35 s on 4 vCPUs (AMD EPYC).", "phono3py and FourPhonon, phonon Boltzmann transport with three-phonon scattering and randomly sampled four-phonon processes, after a fit of force constants to given forces (8 atoms, 1,458 three-phonon q-points): 4.1 min on 16 vCPUs (Intel Xeon).", "Together these used 6.9 vCPU-hours."]}}